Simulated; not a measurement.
{"formula": "CuP4Se3I", "space_group": "Cmce", "property": "effective masses", "method": {"name": "r²SCAN+rVV10 without spin–orbit coupling or phonons, as the bare bands' conductivity masses, averaged over each edge's carriers at 300 K", "program": "The DFT code and BoltzTraP2 26.3.1", "known_error": "In our tests against HSE06 with spin–orbit coupling, r²SCAN's mean masses were 8% off for the electrons of 12 semiconductors and 13% off for the holes of nine, which were mostly too light."}, "notes": ["A carrier's mass is the harmonic mean over directions.", "The distance to the next band is the least at one k-point, among the states within 0.1 eV of the edge.", "Spin–orbit coupling on its heavy atoms can change the masses markedly.", "The remaining notes are on the crystal's structure and ground state.", "r²SCAN binds monovalent Cu in halides too weakly against divalent Cu and the metal, by 0.3 to 0.5 eV for each Cu atom in our tests against measurement. So it makes the real CuCl, CuBr and CuI unstable, and halides with less Cu too stable.", "r²SCAN+rVV10 puts Cu's and Ag's filled d levels too high, so such a compound's gap is typically 0.6 to 1.1 eV too narrow, and can close."], "structure": {"cell": {"a": 7.731, "b": 22.562, "c": 10.627}, "sites": [["Cu", "8d", 0.1978, 0, 0], ["P", "8f", 0, 0.1161, 0.2862], ["P", "8f", 0, 0.2201, 0.5304], ["P", "16g", 0.1437, 0.0805, 0.4557], ["Se", "8f", 0, 0.215, 0.3174], ["Se", "16g", 0.2234, 0.1586, 0.5728], ["I", "8f", 0, 0.0337, 0.8132]], "relaxed_in": "r²SCAN+rVV10", "starting_structure": "a calculated one from the Materials Project"}, "values": {"electron_mass_mₑ": 1.5, "electron_masses_by_direction_mₑ": {"along c": 1.1, "along a": 1.2, "along b": 4.2}, "electron_density_of_states_mass_mₑ": 1.5, "effective_density_of_conduction_states_at_300_K_per_cm3": 4.7e+19, "conduction_bottom_at": "Γ", "distance_to_the_next_conduction_band_eV": 0.31, "hole_mass_mₑ": 1.3, "hole_masses_by_direction_mₑ": {"along a": 0.75, "along b": 2.0, "along c": 2.2}, "hole_density_of_states_mass_mₑ": 1.3, "effective_density_of_valence_states_at_300_K_per_cm3": 3.9e+19, "valence_top_at": "Γ", "distance_to_the_next_valence_band_eV": 0.15}, "ground_state": {"method": "r²SCAN+rVV10", "program": "dft", "energy_above_hull_meV_per_atom": 29, "magnetic_order": "none"}, "run_times": {"this_property": ["r²SCAN+rVV10 single point with band energies, 6 runs (36 atoms, 15 k-points): from 26 s (bands at 22 k-points) to 2.5 min (bands at 320 k-points) on 16 vCPUs (AMD EPYC), summing to 9.2 min.", "BoltzTraP2, band interpolation and Boltzmann transport (36 atoms, 8 bands, 334 irreducible k-points): 6 s on 4 vCPUs (AMD EPYC).", "Together these used 2.4 vCPU-hours."]}}